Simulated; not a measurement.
{"formula": "WFeRuZn", "space_group": "F-43m", "property": "magnetic ground state among collinear orders", "method": {"name": "r²SCAN", "program": "dft", "known_error": "On metals of V to Ni other than oxides and halides in our tests, it told rightly whether a magnet has a net moment or is an antiferromagnet in 82 of 96, made strong magnets' net moments 14% too large on average, and gave moments to 13 of 22 that have no magnetic order. Its competing phases and elements may have used any of our builds. Put on one zero, their energies agreed within 0.13 meV per atom in nine of ten, but about one magnetic run in fifty ended in another state."}, "notes": ["The moments are spins alone, and a site's is that within a sphere whose radius is about 0.4 of its atom's shortest bond.", "The values with spin–orbit coupling rest on a further run, with no atom moved and the spins started along c. All the others leave it out.", "r²SCAN puts the magnetic metals Cr, Fe and Co too low in energy beside many of their compounds, so one that has been made can seem unstable, most of all where that element is among its competing phases.", "Plain r²SCAN's moments in the antiferromagnetic metals that we tested were about right where the measured ones are large, but 1 to 2 μB too high where those are about 2 μB or less. Plain r²SCAN also gives moments, small or large, to many metals that have no magnetic order."], "caution": "Some of these results are doubtful; see the notes after them.", "structure": {"cell": {"a": 6.007}, "sites": [["W", "4a", 0, 0, 0], ["Fe", "4c", 0.25, 0.25, 0.25], ["Ru", "4d", 0.75, 0.75, 0.75], ["Zn", "4b", 0.5, 0.5, 0.5]], "relaxed_in": "r²SCAN", "starting_structure": "a calculated one from the Open Quantum Materials Database"}, "values": {"magnetic_order": "antiferromagnetic", "kind_of_order_is_decided_in_this_method": true, "net_moment_μB_per_formula_unit": 0.0, "site_moments_μB": {"Fe": [2.32, -2.32], "Ru": [0.4, -0.4]}, "with_spin_orbit": {"sizes_of_spin_moments_μB": {"Fe": 2.31, "Ru": 0.39}}, "without_it_on_the_same_k_points": {"sizes_of_spin_moments_μB": {"Fe": 2.32, "Ru": 0.41}}}, "ground_state": {"method": "r²SCAN", "program": "dft", "energy_above_hull_meV_per_atom": 150}, "notes_on_the_results": {"notes": ["Spins are opposed in 2/3 of the Fe–Fe pairs at 4.25 Å and in none at 6.01 Å. The spins form alternating (100) layers, 3.0 Å apart.", "This is the lowest state found from six collinear starts. With the two compared states relaxed and with the full k-points, this state lies 92 meV per Fe below the state without moments.", "In its magnetic order, a distortion strains the crystal by up to 0.6%, which is averaged out in the structure that is given."]}}